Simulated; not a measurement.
{"formula": "YPd3", "space_group": "Pm-3m", "property": "relaxed structure and formation energy", "method": {"name": "r²SCAN", "program": "dft", "known_error": "On alloys and other crystals with few anions or none in our tests, it missed measured formation enthalpies by 0.05 eV per atom and volumes by 1.5% on average."}, "notes": ["A learned potential took the relaxation's first steps, and DFT finished it. No distortion of lower symmetry was looked for, except any that an order of spins or orbitals brings, so the crystal may be unstable against one.", "The hull is built from a list of measured and predicted phases of these elements, in the same method. Most of those were relaxed by a learned potential and then loosely by DFT, which in a few left the potential's cell as it was.", "In our tests the cohesive energies of 22 transition metals missed by 0.4 eV per atom on average, and a compound carries its elements' errors in proportion.", "The states at the Fermi level are averaged over about 0.1 eV."], "structure": {"cell": {"a": 4.095}, "sites": [["Y", "1a", 0, 0, 0], ["Pd", "3c", 0, 0.5, 0.5]], "relaxed_in": "r²SCAN", "before_relaxation": {"source": "a measured one from the Crystallography Open Database", "space_group": "Pm-3m", "cell": {"a": 4.068}, "sites": [["Y", "1a", 0, 0, 0], ["Pd", "3c", 0, 0.5, 0.5]]}}, "values": {"formation_energy_eV_per_atom": -0.883, "energy_above_hull_meV_per_atom": 0, "cohesive_energy_eV_per_atom": 4.99, "band_gap_eV": 0.0, "states_at_fermi_level_per_eV_per_atom": 0.31, "unenhanced_sommerfeld_coefficient_mJ_per_K2_per_mol_of_atoms": 0.73, "density_g_per_cm3": 9.87, "volume_Å3_per_atom": 17.17, "magnetic_order": "none", "dimensions_of_bonding": 3, "is_polar": false, "nearest_neighbours_Å": {"Y–Pd": 2.9}, "neighbours": {"Y": "12 Pd at 2.90 Å [cuboctahedron]", "Pd": "4 Y at 2.90 Å and 8 Pd at 2.90 Å [cuboctahedron]"}, "lowest_mixture_of_other_formulas": [{"formula": "Y3Pd7", "space_group": "C2/m", "share_of_atoms": 0.5, "formation_energy_eV_per_atom": -0.875, "structure_is_from": "Alexandria"}, {"formula": "YPd4", "space_group": "Imma", "share_of_atoms": 0.5, "formation_energy_eV_per_atom": -0.674, "structure_is_from": "Alexandria"}], "energy_above_that_mixture_meV_per_atom": -109}, "measured": ["Measured at an unlisted temperature: a = 4.068 Å (Loebich and Raub, Journal of the Less-Common Metals 30, 47, 1973; COD 1522384). The relaxed volume is 2.0% larger.", "The measured enthalpy of formation is −0.819 ± 0.067 eV per atom, by direct synthesis calorimetry, taken here to be of the form with space group Pm-3m (Selhaoui and Kleppa, Journal de Chimie Physique, 1993).", "A measured enthalpy of formation is usually for about 298 K, and from the elements in their standard states. It includes zero-point motion and the heat that the compound and its elements take up from 0 K, which a calculated formation energy leaves out.", "Measured: Sommerfeld coefficient 0.87 mJ/(K²·mol of atoms) (polycrystal, low-temperature specific heat).", "Measured: band gap 0 eV (a metal, no gap).", "Measured: formation enthalpy -316 kJ/mol (direct synthesis calorimetry).", "Measured: formation enthalpy -316 kJ/mol, or -0.8188 eV/atom (direct synthesis calorimetry).", "Measured: formation enthalpy -316 kJ/mol (give or take 0.067, by direct synthesis calorimetry).", "Measured: volume 16.89 Å³/atom (diffraction).", "Measured: volume 16.74 Å³/atom (diffraction)."], "notes_on_the_results": {"notes": ["The formation energy is relative to hcp Y (ferromagnetic in r²SCAN, unlike the real metal; the moments lower it by about 40 meV per atom) and fcc Pd (ferromagnetic in r²SCAN, unlike the real metal; the moments lower it by about 10 meV per atom).", "Learned potentials relaxed some other structures of this formula and put them higher, and DFT didn't calculate them. The nearest is in space group R-3m, and is estimated to lie about 150 meV per atom higher.", "The relaxed crystal is itself among the listed phases, one from the Materials Project, and the Materials Project or the COD lists a sample in its space group.", "No lower state came from starting with parallel spins."]}, "run_times": {"relaxation_and_ground_state": ["r²SCAN single point, 4 runs (4 atoms): from 2 s (500 k-points, light settings) to 11 s (500 k-points, spin-polarised, light settings) on 4 vCPUs, summing to 21 s.", "r²SCAN relaxation, 2 runs (4 atoms): 12 s (9×9×9 k-mesh, 2 steps) and 39 s (3,456 k-points, 4 steps) on 4 vCPUs (Intel Xeon).", "r²SCAN single point with band energies (4 atoms, 686 k-points, bands at 140 k-points): 4 s on 4 vCPUs (Intel Xeon 6975P-C).", "Together these used 5.1 vCPU-minutes."]}}